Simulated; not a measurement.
{"series": "On chlorides, heavier halides and chlorinated surfaces, a metal atom takes 1 Me₂amd in exchange for the surface's halide", "what_changes": "the surface", "about": "These values are gathered from the members' own records, and the series may have further members that aren't given here. A pair of members is compared in the methods that have both. The methods disagree on it if two put it in opposite orders, each by more than any stated margin, and it's otherwise too close to tell if one is within that margin. Signs are counted likewise. A percentage is null where the mean size is within the margin. Agreement between methods doesn't show that they're right.", "quantities": [{"quantity": "the energy to take up the last ligand from its acid, in eV"}, {"quantity": "the energy for the atom to leave with its ligands, in eV"}, {"quantity": "the energy of the whole removal from this site, in eV"}, {"quantity": "the energy of the whole removal from the bulk crystal, in eV", "methods_and_checks": ["A model of a step in thermal atomic layer etching. Materials and reagents are varied systematically, so this pair needn't be a known or workable etch. Each value is the energy of its equation's right side less the left, so a large positive one is a very unfavourable step. What isn't in square brackets is a gas. Each gas is the one written molecule, though some would condense or form dimers, as those of Al and Ga do strongly. Plane-wave PAW DFT, with no zero-point terms. Learned potentials proposed the structures, r²SCAN+rVV10 converged them, and any other method is a single point on those. RPBE has no dispersion term, so can put a state that dispersion binds, as it does a large adsorbed molecule, far too high. This sort missed our check against the temperatures at which chlorosilanes and TiCl₄ begin to etch fluoride powders, which tests only an order. Over 17 cases, the energy of an atom's whole removal from one flat face in r²SCAN+rVV10 put 28 of 38 like pairs (74%) in the measured order, where the mark was 75% and chance gives 50%. Those cases rest on seven slabs, and no other ligand or sort of surface was tested. With two or more ligands on the atom, one search alone can miss a far lower form. "], "members": [{"member": "AgCl(100)", "note": "[Ag's share of the crystal] + H(Me₂amd) → Ag(Me₂amd) + HCl. It doesn't depend on the face. Its own record lists a doubt.", "r²SCAN+rVV10": 3.57, "HSE06-D3(BJ)": 3.58, "rev-vdW-DF2": 3.05, "RPBE": 2.19, "ωB97M-V": 3.5}, {"member": "CoCl₂(10-14)", "note": "[Co's share of the crystal] + H(Me₂amd) → CoCl(Me₂amd) + HCl. It doesn't depend on the face.", "r²SCAN+rVV10": 2.39, "HSE06-D3(BJ)": 2.47, "rev-vdW-DF2": 1.96, "RPBE": 1.0, "ωB97M-V": 2.5}, {"member": "CoCl₂(10-14) with one added CoCl₂ unit", "note": "[Co's share of the crystal] + H(Me₂amd) → CoCl(Me₂amd) + HCl. It doesn't depend on the face.", "r²SCAN+rVV10": 2.39, "HSE06-D3(BJ)": 2.47, "rev-vdW-DF2": 1.96, "RPBE": 1.0, "ωB97M-V": 2.5}, {"member": "CuCl(110)", "note": "[Cu's share of the crystal] + H(Me₂amd) → Cu(Me₂amd) + HCl. It doesn't depend on the face. Its own record lists a doubt.", "r²SCAN+rVV10": 3.57, "HSE06-D3(BJ)": 3.58, "rev-vdW-DF2": 3.09, "RPBE": 2.38, "ωB97M-V": 3.35}, {"member": "CuCl₂(001)", "note": "[Cu's share of the crystal] + H(Me₂amd) → CuCl(Me₂amd) + HCl. It doesn't depend on the face. Its own record lists a doubt.", "r²SCAN+rVV10": 1.94, "HSE06-D3(BJ)": 2.06, "rev-vdW-DF2": 1.58, "RPBE": 0.68}, {"member": "LaCl₃(10-10)", "note": "[La's share of the crystal] + H(Me₂amd) → LaCl₂(Me₂amd) + HCl. It doesn't depend on the face.", "r²SCAN+rVV10": 3.66, "HSE06-D3(BJ)": 3.77, "rev-vdW-DF2": 3.31, "RPBE": 1.79, "ωB97M-V": 3.91}, {"member": "MgCl₂(10-14)", "note": "[Mg's share of the crystal] + H(Me₂amd) → MgCl(Me₂amd) + HCl. It doesn't depend on the face.", "r²SCAN+rVV10": 2.8, "HSE06-D3(BJ)": 2.89, "rev-vdW-DF2": 2.51, "RPBE": 1.73, "ωB97M-V": 2.83}, {"member": "MnCl₂(10-14)", "note": "[Mn's share of the crystal] + H(Me₂amd) → MnCl(Me₂amd) + HCl. It doesn't depend on the face.", "r²SCAN+rVV10": 2.67, "HSE06-D3(BJ)": 2.79, "rev-vdW-DF2": 2.26, "RPBE": 1.36, "ωB97M-V": 2.82}, {"member": "NiCl₂(10-14)", "note": "[Ni's share of the crystal] + H(Me₂amd) → NiCl(Me₂amd) + HCl. It doesn't depend on the face.", "r²SCAN+rVV10": 2.67, "HSE06-D3(BJ)": 2.66, "rev-vdW-DF2": 2.12, "RPBE": 1.12, "ωB97M-V": 2.74}, {"member": "NiCl₂(10-14) with one added NiCl₂ unit", "note": "[Ni's share of the crystal] + H(Me₂amd) → NiCl(Me₂amd) + HCl. It doesn't depend on the face.", "r²SCAN+rVV10": 2.67, "HSE06-D3(BJ)": 2.66, "rev-vdW-DF2": 2.12, "RPBE": 1.12, "ωB97M-V": 2.74}, {"member": "α-PdCl₂(110)", "note": "[Pd's share of the crystal] + H(Me₂amd) → PdCl(Me₂amd) + HCl. It doesn't depend on the face.", "r²SCAN+rVV10": 2.33, "HSE06-D3(BJ)": 2.41, "rev-vdW-DF2": 2.01, "RPBE": 1.04}, {"member": "δ-ZnCl₂(100)", "note": "[Zn's share of the crystal] + H(Me₂amd) → ZnCl(Me₂amd) + HCl. It doesn't depend on the face.", "r²SCAN+rVV10": 2.09, "HSE06-D3(BJ)": 2.12, "rev-vdW-DF2": 1.81, "RPBE": 1.07, "ωB97M-V": 2.08}], "agreement": {"margin": 0.03, "all methods but RPBE": {"on_each_member's_sign": {"agree": 12, "disagree": 0}, "on_each_pair's_order": {"agree": 58, "disagree": 3, "too_close_to_tell": 5}}, "all methods": {"on_each_member's_sign": {"agree": 12, "disagree": 0}, "on_each_pair's_order": {"agree": 53, "disagree": 7, "too_close_to_tell": 6}}, "HSE06-D3(BJ) against r²SCAN+rVV10": {"on_each_member's_sign": {"agree": 12, "disagree": 0}, "on_each_pair's_order": {"agree": 61, "disagree": 0, "too_close_to_tell": 5}, "mean_difference": 0.0592, "mean_absolute_difference_as_percent_of_the_mean_size": 2.3, "mean_absolute_difference_in_changes_between_members_as_percent_of_their_mean_size": 8.8}, "rev-vdW-DF2 against r²SCAN+rVV10": {"on_each_member's_sign": {"agree": 12, "disagree": 0}, "on_each_pair's_order": {"agree": 59, "disagree": 2, "too_close_to_tell": 5}, "mean_difference": -0.414, "mean_absolute_difference_as_percent_of_the_mean_size": 15.2, "mean_absolute_difference_in_changes_between_members_as_percent_of_their_mean_size": 17.3}, "ωB97M-V against r²SCAN+rVV10": {"on_each_member's_sign": {"agree": 10, "disagree": 0}, "on_each_pair's_order": {"agree": 39, "disagree": 0, "too_close_to_tell": 6}, "mean_difference": 0.049, "mean_absolute_difference_as_percent_of_the_mean_size": 3.8, "mean_absolute_difference_in_changes_between_members_as_percent_of_their_mean_size": 23.0}, "RPBE against r²SCAN+rVV10": {"on_each_member's_sign": {"agree": 12, "disagree": 0}, "on_each_pair's_order": {"agree": 54, "disagree": 6, "too_close_to_tell": 6}, "mean_difference": -1.36, "mean_absolute_difference_as_percent_of_the_mean_size": 49.7, "mean_absolute_difference_in_changes_between_members_as_percent_of_their_mean_size": 39.3}}}]}